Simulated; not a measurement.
{"formula": "C12H12N6O8", "space_group": "P2_1/c", "property": "effective masses", "method": {"name": "r²SCAN+rVV10 without spin–orbit coupling or phonons, as the bare bands' conductivity masses, averaged over each edge's carriers at 300 K", "program": "The DFT code and BoltzTraP2 26.3.1"}, "notes": ["A carrier's mass is the harmonic mean over directions.", "The distance to the next band is the least at one k-point, among the states within 0.1 eV of the edge.", "A density-of-states mass gives the effective density of states at 300 K, and can lie under the conductivity mass where a band isn't parabolic.", "Values are capped at 50 mₑ. A heavier mass is only rough, and the interpolation's noise can make it far too light.", "Coordinates of k are in the reciprocal axes of the conventional cell.", "The remaining notes are on the crystal's structure and ground state.", "In a crystal of molecules, the gap in r²SCAN+rVV10 was typically 35 to 45% narrower than by G₀W₀ in our tests."], "caution": "Some of these results are doubtful; see the notes after them.", "values": {"electron_mass_mₑ": 3.8, "electron_masses_by_direction_mₑ": {"along a": 1.7, "along b": 4.8, "normal to the ab plane": "over 50"}, "electron_density_of_states_mass_mₑ": 4.8, "effective_density_of_conduction_states_at_300_K_per_cm3": 2.6e+20, "conduction_bottom_at": "zone-boundary point k = (0.5, 0.5, −0.5)", "distance_to_the_next_conduction_band_eV": 0.0, "hole_mass_mₑ": 35, "hole_masses_by_direction_mₑ": {"along b": 15, "along a": "over 50", "normal to the ab plane": "over 50"}, "hole_density_of_states_mass_mₑ": 20, "effective_density_of_valence_states_at_300_K_per_cm3": 2.2e+21, "valence_top_at": "near k = (0.24, 0.11, −0.57)", "distance_to_the_next_valence_band_eV": 0.0}, "structure": {"cell": {"a": 5.175, "b": 6.324, "c": 21.667, "beta": 99.14}, "sites": [["C", "4e", 0.0546, 0.2311, 0.3337], ["C", "4e", 0.1376, 0.5769, 0.3837], ["C", "4e", 0.3149, 0.8687, 0.8376], ["C", "4e", 0.3248, 0.0065, 0.5401], ["C", "4e", 0.3675, 0.1814, 0.506], ["C", "4e", 0.3955, 0.0496, 0.8004], ["H", "4e", 0.135, 0.6438, 0.5984], ["H", "4e", 0.1896, 0.0075, 0.5735], ["H", "4e", 0.2094, 0.7452, 0.3044], ["H", "4e", 0.2717, 0.1689, 0.0109], ["H", "4e", 0.2962, 0.1528, 0.2696], ["H", "4e", 0.4879, 0.7148, 0.3607], ["O", "4e", 0.0677, 0.5655, 0.1711], ["O", "4e", 0.0933, 0.6986, 0.4244], ["O", "4e", 0.4126, 0.656, 0.5647], ["O", "4e", 0.4172, 0.5426, 0.7277], ["N", "4e", 0.0156, 0.1159, 0.8763], ["N", "4e", 0.246, 0.2275, 0.7978], ["N", "4e", 0.4564, 0.6761, 0.0341]], "relaxed_in": "r²SCAN+rVV10", "starting_structure": "a measured one from the Crystallography Open Database"}, "ground_state": {"method": "r²SCAN+rVV10", "program": "dft", "energy_above_hull_meV_per_atom": 236, "magnetic_order": "none"}, "notes_on_the_results": {"notes": ["Electrons, whose edge lies at the zone-boundary point k = (0.5, 0.5, −0.5): 1.72 mₑ along a, 4.77 along b and over 1900 normal to the ab plane, with a harmonic mean of 3.78. Their density-of-states mass, with all bands and valleys, is 4.79 mₑ. Two bands meet at the edge, to within 5 meV.", "Holes, whose edge lies at a point near k = (0.24, 0.11, −0.57): 15.1 mₑ along b, 55 along a and 1100 normal to the ab plane, with a harmonic mean of 35.1. Their density-of-states mass, with all bands and valleys, is 20.0 mₑ. At the edge's own wavevector, the next band lies 0.03 eV lower. Among the states within 0.1 eV of the edge, that vertical distance falls to zero.", "HSE06 puts the valence top at zone-boundary point k = (0.5, 0, 0), so the holes' masses may differ from these.", "The remaining notes are on the crystal's structure and ground state.", "Its volume ends 7% smaller than in the measured structure from which it began. The calculation leaves out thermal and zero-point expansion."], "on_the_method": {"known_error": "We have no test on crystals of molecules or on bands as narrow as its electrons' and holes', whose masses depend strongly on the functional, and whose real carriers often hop as small polarons."}}, "run_times": {"this_property": ["r²SCAN+rVV10 single point with band energies, 6 runs (76 atoms, 18 k-points): from 14 s (bands at 2 k-points) to 2.9 min (bands at 320 k-points) on 16 vCPUs (Intel Xeon), summing to 8.0 min.", "BoltzTraP2, band interpolation and Boltzmann transport (76 atoms, 8 bands, 268 irreducible k-points): 3 s on 4 vCPUs (AMD EPYC).", "Together these used 2.1 vCPU-hours."]}}